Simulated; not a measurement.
{"formula": "LaAs5", "space_group": "P2_1/m", "property": "Bader charges", "method": {"name": "r²SCAN, with Bader's analysis of the density", "program": "our DFT code", "known_error": "In our tests on over 100 crystals, our DFT code's and VASP's mean charges of an element differed by 0.01 e in the median, and by about 0.3 e at most, in perchlorates, where our DFT code's match a calculation with all the electrons."}, "notes": ["Sites are numbered by element in the order of the structure's list, and are given only where an element's atoms differ by 0.05 e or more.", "A Bader charge is not an oxidation state: in a salt it's usually smaller, and in an alloy it also counts how the atoms share the space.", "Our own script averages the atoms' charges, and gives any maximum of the density on a bond between two like atoms of a non-metal or metalloid to those atoms."], "caution": "The crystal's structure or ground state is in some doubt; see the notes after the results.", "structure": {"cell": {"a": 4.908, "b": 10.414, "c": 6.022, "beta": 108.11}, "sites": [["La", "2e", 0.1354, 0.25, 0.4166], ["As", "2e", 0.2571, 0.25, 0.9398], ["As", "4f", 0.2789, 0.5561, 0.3909], ["As", "4f", 0.3579, 0.5937, 0.0138]], "relaxed_in": "r²SCAN", "starting_structure": "a calculated one, made by putting other elements into a structure from the Materials Project or the Crystallography Open Database and relaxing it with the learned potential PET-OMat"}, "values": {"mean_charges_e": {"La": 1.72, "As": -0.34}, "charges_of_unlike_sites_e": {"As1": -0.52, "As2": -0.51, "As3": -0.09}, "mean_basin_volumes_Å3": {"La": 22.8, "As": 24.7}}, "ground_state": {"method": "r²SCAN", "program": "our DFT code", "energy_above_hull_meV_per_atom": 27, "magnetic_order": "none"}, "notes_on_the_results": {"notes": ["The remaining notes are on the crystal's structure and ground state.", "In r²SCAN, a gap as narrow as this crystal's is often half the real one, or less."]}, "run_times": {"this_property": ["Our DFT code, r²SCAN single point with Bader charges (12 atoms, 126 k-points): 37 s on 4 vCPUs (Intel Xeon)."]}}